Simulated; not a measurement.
{"formula": "LaCeSiCl2", "space_group": "P3m1", "property": "relaxed structure and formation energy", "method": {"name": "r²SCAN+rVV10", "program": "dft", "known_error": "On layered crystals in our tests, it missed measured formation enthalpies by 0.08 eV per atom and volumes by 1.9% on average. Its competing phases and elements may have used any of our builds. Put on one zero, their energies agreed within 0.13 meV per atom in nine of ten, but about one magnetic run in fifty ended in another state."}, "notes": ["The hull is built from a list of measured and predicted phases of these elements, in the same method. Most of those were relaxed by a learned potential and then loosely by DFT, which in a few left the potential's cell as it was.", "A label such as Cl1 counts that element's sites, in the structure's order.", "The formation energy is relative to double hcp La, fcc Ce, diamond Si and Cl₂ molecules.", "Our list of phases has no other structure of this formula, so none was compared.", "r²SCAN leaves the 4f electron of trivalent Ce at the Fermi level, which can make an insulator a metal. A partly filled 4f shell has several states in r²SCAN, and a calculation can end in one that is up to 0.1 eV per atom above the lowest.", "Its gap is called direct or indirect in the zone of the magnetic cell, which is twice as large as the crystal's primitive cell and folds its bands.", "Beside the open 4f shell of trivalent Ce, Eu or Yb, the gap in r²SCAN+rVV10 usually opens at the 4f levels, and was 4 to 8 times too narrow in our tests on five oxides.", "r²SCAN+rVV10 can choose the wrong magnetic order, or give one to a crystal that really has none.", "The moment on Ce is the spin alone, without the orbital moment, which opposes the spin and is usually larger."], "caution": "Some of these results are doubtful; see the notes after them.", "structure": {"cell": {"a": 4.387, "c": 8.658}, "sites": [["La", "1a", 0, 0, 0], ["Ce", "1b", "1/3", "2/3", 0.3916], ["Si", "1c", "2/3", "1/3", 0.1975], ["Cl", "1a", 0, 0, 0.5578], ["Cl", "1b", "1/3", "2/3", 0.8264]], "relaxed_in": "r²SCAN+rVV10", "before_relaxation": {"source": "a calculated one from the Open Quantum Materials Database", "space_group": "P3m1", "cell": {"a": 4.335, "c": 9.907}, "sites": [["La", "1a", 0, 0, 0], ["Ce", "1b", "1/3", "2/3", 0.3466], ["Si", "1c", "2/3", "1/3", 0.1727], ["Cl", "1a", 0, 0, 0.5049], ["Cl", "1b", "1/3", "2/3", 0.8434]]}}, "values": {"formation_energy_eV_per_atom": -1.848, "energy_above_hull_meV_per_atom": 22, "cohesive_energy_eV_per_atom": 5.05, "band_gap_eV": 0.18, "gap_is_direct": true, "least_direct_gap_eV": 0.18, "density_g_per_cm3": 4.35, "volume_Å3_per_atom": 28.86, "magnetic_order": "antiferromagnetic", "kind_of_order_is_decided_in_this_method": true, "net_moment_μB_per_formula_unit": 0.0, "dimensions_of_bonding": 2, "is_polar": true, "nearest_neighbours_Å": {"Ce–Cl": 2.91, "La–Cl": 2.95, "Ce–Si": 3.04}, "neighbours": {"La": "3 Cl at 2.95 Å and 3 Si at 3.06 Å [1 more Cl at 3.83 Å]", "Ce": "3 Cl at 2.91 Å and 3 Si at 3.04 Å [1 more Cl at 3.76 Å]", "Si": "3 Ce at 3.04 Å and 3 La at 3.06 Å", "Cl1": "3 Ce at 2.91 Å", "Cl2": "3 La at 2.95 Å"}, "lowest_mixture_of_other_formulas": [{"formula": "LaCl3", "space_group": "P6_3/m", "share_of_atoms": 0.364, "formation_energy_eV_per_atom": -2.871, "structure_is_from": "the Materials Project"}, {"formula": "Ce5Si3Cl", "space_group": "P6_3/mcm", "share_of_atoms": 0.36, "formation_energy_eV_per_atom": -0.985, "structure_is_by_analogy": true}, {"formula": "La3Si3Cl2", "space_group": "C2/m", "share_of_atoms": 0.174, "formation_energy_eV_per_atom": -1.543, "structure_is_from": "the Materials Project"}, {"formula": "La3SiCl3", "space_group": "I4_132", "share_of_atoms": 0.102, "formation_energy_eV_per_atom": -1.987, "structure_is_from": "the Materials Project"}], "energy_above_that_mixture_meV_per_atom": 22}, "notes_on_the_results": {"notes": ["DFT reaches this structure both by itself and after a learned potential has taken the relaxation's first steps. No distortion of lower symmetry was looked for, except any that an order of spins or orbitals brings, so the crystal may be unstable against one.", "The crystal's relaxation moved far from the starting structure.", "Through its 3 Cl, La shares corners with 6 La (La–Cl–La 96°). Through its 3 Cl, Ce shares corners with 6 Ce (Ce–Cl–Ce 98°). That count leaves out Si.", "The strongest bonds, judged by their lengths, form layers, and the shortest contact between those is Cl–Cl at 3.44 Å."]}, "run_times": {"relaxation_and_ground_state": ["The learned potential PET-MAD, first guess at the structure, which DFT may not use (5 atoms): 14 s on 4 vCPUs (AMD EPYC).", "r²SCAN+rVV10 single point, 10 runs (spin-polarised): from 30 s (5 atoms, 108 k-points, light settings) to 3.5 min (5 atoms, 576 k-points) on 4 vCPUs (Intel Xeon), summing to 14 min.", "r²SCAN+rVV10 single point, 3 runs (10 atoms, spin-polarised, light settings): from 32 s (72 k-points) to 98 s (128 k-points) on 16 vCPUs (Intel Xeon), summing to 2.8 min.", "r²SCAN+rVV10 relaxation, 7 runs (spin-polarised): from 37 s (5 atoms, 196 k-points, 2 steps) to 11 min (10 atoms, 144 k-points, 4 steps) on 16 vCPUs, summing to 34 min.", "r²SCAN+rVV10 relaxation, 2 runs (5 atoms, 81 k-points, spin-polarised): 60 s (2 steps) and 2.7 min (7 steps) on 4 vCPUs (Intel Xeon).", "r²SCAN+rVV10 single point (5 atoms, 108 k-points, light settings): 7 s on 4 vCPUs (Intel Xeon).", "r²SCAN+rVV10 single point with band energies, 2 runs (10 atoms, 144 k-points, spin-polarised): 86 s (bands at 36 k-points) and 2.1 min (bands at 146 k-points) on 16 vCPUs (Intel Xeon).", "Together these used 12 vCPU-hours."]}}